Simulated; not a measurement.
{"series": "Wet etching of In(OH)₂(H₂O)–AsH₂, with 6 further water molecules", "what_changes": "the etchant", "about": "These values are gathered from the members' own records, and the series may have further members that aren't given here. A pair of members is compared in the methods that have both. The methods disagree on it if two put it in opposite orders, each by more than any stated margin, and it's otherwise too close to tell if one is within that margin. Signs are counted likewise. A percentage is null where the mean size is within the margin. Agreement between methods doesn't show that they're right.", "quantities": [{"quantity": "the free-energy barrier at 25 °C, in kJ/mol, as the largest rise from the separate reactants, their complex or an intermediate", "methods_and_checks": ["Each cluster is a free molecule, whose name gives the bond that breaks after a dash, or as atoms 1 and 2 of its SMILES, and one step's rate isn't a film's etch rate. The functionals' values are def2-TZVPD single points by PySCF 2.15.1, in SMD water unless another continuum is named, on B3LYP-D4's structures, which a learned potential proposed, and with B3LYP-D4's vibrations. Any CCSD(T) is Psi4 1.11's DLPNO, with MP2's correction to the basis limit and ωB97M-V's solvation. The separate reactants are the cluster alone, and the etchant with its waters, each at 1 mol/L but for water, which is pure. Every method's barrier is along the path whose top is the lowest found by ωB97M-V, though it may start from a minimum beside that path, and every method's highest free energy is on that same path, which needn't be the lowest by the other methods. These calculations missed their check against measurements. ωB97M-V's barriers are 13 kJ/mol (17%) off on average for molecules in water, and order 49 of 53 clearly different pairs rightly, but its differences are about as far off as the measured ones are large. Against films' etch rates it's 27 kJ/mol (30%) off for Si, Ge and their compounds, and 44 (54%) too low for metals' oxides. It orders only 24 of 35 clear pairs of films rightly, and wrongly makes nitride faster than silica in dilute HF, and Ge slower than Si in H₂O₂.", "A metal starts with at most four neighbours here, fewer than it has in many solids, and so may react far more easily than its film. Its levels include its uptake of water, which is taken to be fast, so they aren't like for like with a nonmetal's. It can take up only the case's own few waters, which it shares with any second metal, so it may still have too few.", {"for": ["OH⁻", "H₃O⁺ (hydrolysis)"], "about": "Water's own path also runs in such a bath, so a barrier above water's doesn't mean that this etchant slows the step."}, {"for": ["H₂O₂, as an oxidant"], "about": "In our oxidations by peroxides, ωB97M-V is on average 14 kJ/mol (about 12% of the barrier) above CCSD(T) at 100 highest saddles whose O–O is over 1.7 Å, by up to 49, but on average level with it at 292 shorter ones. So a barrier with a long O–O is probably too high, and its choice between two mechanisms with unlike O–O lengths is unreliable."}, {"for": ["H₂O₂, as an oxidant"], "about": "The products' complex is the lowest oxidised form that was found, which may lie further steps beyond the last saddle."}], "members": [{"member": "water", "note": "Hydrolysis.", "ωB97M-V": 105.0, "PBE0-D3(BJ)": 87.3, "r²SCAN-D4": 91.7, "LC-ωPBE-D3(BJ)": 84.7, "ωB97M-V in C-PCM": 131.5}, {"member": "OH⁻", "note": "Hydrolysis. Its record lists a doubt.", "ωB97M-V": 103.2, "PBE0-D3(BJ)": 108.7, "r²SCAN-D4": 98.5, "LC-ωPBE-D3(BJ)": 100.4, "ωB97M-V in C-PCM": 96.3}, {"member": "H₃O⁺ (hydrolysis)", "note": "Hydrolysis. Its record lists a doubt.", "ωB97M-V": 94.6, "PBE0-D3(BJ)": 83.9, "r²SCAN-D4": 80.4, "LC-ωPBE-D3(BJ)": 74.2, "ωB97M-V in C-PCM": 109.7}, {"member": "HF", "note": "Binding first.", "ωB97M-V": 92.3, "PBE0-D3(BJ)": 84.7, "r²SCAN-D4": 84.9, "LC-ωPBE-D3(BJ)": 72.8, "ωB97M-V in C-PCM": 114.5}, {"member": "H₂O₂, as an oxidant", "note": "Oxidation in several steps.", "ωB97M-V": 122.4, "r²SCAN-D4": 72.5, "LC-ωPBE-D3(BJ)": 153.9, "ωB97M-V in C-PCM": 115.4}]}, {"quantity": "the path's highest free energy above the separate reactants at 25 °C, in kJ/mol", "methods_and_checks": ["Each cluster is a free molecule, whose name gives the bond that breaks after a dash, or as atoms 1 and 2 of its SMILES, and one step's rate isn't a film's etch rate. The functionals' values are def2-TZVPD single points by PySCF 2.15.1, in SMD water unless another continuum is named, on B3LYP-D4's structures, which a learned potential proposed, and with B3LYP-D4's vibrations. Any CCSD(T) is Psi4 1.11's DLPNO, with MP2's correction to the basis limit and ωB97M-V's solvation. The separate reactants are the cluster alone, and the etchant with its waters, each at 1 mol/L but for water, which is pure. Every method's barrier is along the path whose top is the lowest found by ωB97M-V, though it may start from a minimum beside that path, and every method's highest free energy is on that same path, which needn't be the lowest by the other methods. These calculations missed their check against measurements. ωB97M-V's barriers are 13 kJ/mol (17%) off on average for molecules in water, and order 49 of 53 clearly different pairs rightly, but its differences are about as far off as the measured ones are large. Against films' etch rates it's 27 kJ/mol (30%) off for Si, Ge and their compounds, and 44 (54%) too low for metals' oxides. It orders only 24 of 35 clear pairs of films rightly, and wrongly makes nitride faster than silica in dilute HF, and Ge slower than Si in H₂O₂.", "A metal starts with at most four neighbours here, fewer than it has in many solids, and so may react far more easily than its film. Its levels include its uptake of water, which is taken to be fast, so they aren't like for like with a nonmetal's. It can take up only the case's own few waters, which it shares with any second metal, so it may still have too few.", {"for": ["OH⁻", "H₃O⁺ (hydrolysis)"], "about": "Water's own path also runs in such a bath, so a barrier above water's doesn't mean that this etchant slows the step."}, {"for": ["H₂O₂, as an oxidant"], "about": "In our oxidations by peroxides, ωB97M-V is on average 14 kJ/mol (about 12% of the barrier) above CCSD(T) at 100 highest saddles whose O–O is over 1.7 Å, by up to 49, but on average level with it at 292 shorter ones. So a barrier with a long O–O is probably too high, and its choice between two mechanisms with unlike O–O lengths is unreliable."}, {"for": ["H₂O₂, as an oxidant"], "about": "The products' complex is the lowest oxidised form that was found, which may lie further steps beyond the last saddle."}], "members": [{"member": "water", "ωB97M-V": 87.8, "PBE0-D3(BJ)": 65.8, "r²SCAN-D4": 62.0, "LC-ωPBE-D3(BJ)": 66.1, "ωB97M-V in C-PCM": 91.7}, {"member": "OH⁻", "ωB97M-V": 64.4, "PBE0-D3(BJ)": 64.7, "r²SCAN-D4": 51.9, "LC-ωPBE-D3(BJ)": 64.9, "ωB97M-V in C-PCM": 33.6}, {"member": "H₃O⁺ (hydrolysis)", "ωB97M-V": 46.9, "PBE0-D3(BJ)": 36.2, "r²SCAN-D4": 26.6, "LC-ωPBE-D3(BJ)": 34.8, "ωB97M-V in C-PCM": 45.0}, {"member": "HF", "ωB97M-V": 51.7, "PBE0-D3(BJ)": 48.1, "r²SCAN-D4": 38.0, "LC-ωPBE-D3(BJ)": 37.6, "ωB97M-V in C-PCM": 57.5}, {"member": "H₂O₂, as an oxidant", "ωB97M-V": 96.7, "r²SCAN-D4": 33.3, "LC-ωPBE-D3(BJ)": 126.9, "ωB97M-V in C-PCM": 77.2}]}, {"quantity": "the free energy of the whole reaction with the neutral reagent, between separate molecules with no explicit water at 25 °C, in kJ/mol", "methods_and_checks": ["Each cluster is a free molecule, whose name gives the bond that breaks after a dash, or as atoms 1 and 2 of its SMILES, and one step's rate isn't a film's etch rate. The functionals' values are def2-TZVPD single points by PySCF 2.15.1, in SMD water unless another continuum is named, on B3LYP-D4's structures, which a learned potential proposed, and with B3LYP-D4's vibrations. Any CCSD(T) is Psi4 1.11's DLPNO, with MP2's correction to the basis limit and ωB97M-V's solvation. The separate reactants are the cluster alone, and the etchant with its waters, each at 1 mol/L but for water, which is pure.", "Against eight measured equilibria, ωB97M-V's net reactions are 28 kJ/mol (109%) too favourable for the four in which HF replaces a borate's OH, and 6 (47%) off on average for the rest.", {"for": ["HF"], "about": "Against the NBS tables (Wagman et al., J. Phys. Chem. Ref. Data 11, Suppl. 2, 1982), ωB97M-V in SMD hydrates a lone HF 14 kJ/mol (43%) too weakly, and a water 4 kJ/mol (16%) too strongly, which by itself makes the side with HF too high."}], "members": [{"member": "water", "ωB97M-V": 39.3, "PBE0-D3(BJ)": 50.1, "r²SCAN-D4": 41.3, "LC-ωPBE-D3(BJ)": 35.0, "CCSD(T)": 39.5, "ωB97M-V in C-PCM": 41.1}, {"member": "HF", "ωB97M-V": -2.2, "PBE0-D3(BJ)": 9.6, "r²SCAN-D4": -1.9, "LC-ωPBE-D3(BJ)": -8.7, "CCSD(T)": 0.4, "ωB97M-V in C-PCM": 1.5}, {"member": "H₂O₂, as an oxidant", "note": "The form of [OH][In]([OH])(<-[OH2])[O][AsH2] that is used has OH(As)(In) and OH(In) in place of the named form's O(As)(In) and OH₂(In), since none was found that is clearly lower by ωB97M-V.", "ωB97M-V": -264.9, "PBE0-D3(BJ)": -246.2, "r²SCAN-D4": -252.5, "LC-ωPBE-D3(BJ)": -268.7, "CCSD(T)": -273.3, "ωB97M-V in C-PCM": -247.3}], "agreement": {"margin": 4.0, "all methods": {"on_each_member's_sign": {"agree": 2, "disagree": 1}, "on_each_pair's_order": {"agree": 3, "disagree": 0}}, "PBE0-D3(BJ) against ωB97M-V": {"on_each_member's_sign": {"agree": 2, "disagree": 0, "too_close_to_tell": 1}, "on_each_pair's_order": {"agree": 3, "disagree": 0}, "mean_difference": 13.8, "mean_absolute_difference_as_percent_of_the_mean_size": 13.5, "mean_absolute_difference_in_changes_between_members_as_percent_of_their_mean_size": 2.6}, "r²SCAN-D4 against ωB97M-V": {"on_each_member's_sign": {"agree": 2, "disagree": 0, "too_close_to_tell": 1}, "on_each_pair's_order": {"agree": 3, "disagree": 0}, "mean_difference": 4.9, "mean_absolute_difference_as_percent_of_the_mean_size": 4.8, "mean_absolute_difference_in_changes_between_members_as_percent_of_their_mean_size": 4.0}, "LC-ωPBE-D3(BJ) against ωB97M-V": {"on_each_member's_sign": {"agree": 2, "disagree": 0, "too_close_to_tell": 1}, "on_each_pair's_order": {"agree": 3, "disagree": 0}, "mean_difference": -4.87, "mean_absolute_difference_as_percent_of_the_mean_size": 4.8, "mean_absolute_difference_in_changes_between_members_as_percent_of_their_mean_size": 0.9}, "CCSD(T) against ωB97M-V": {"on_each_member's_sign": {"agree": 2, "disagree": 0, "too_close_to_tell": 1}, "on_each_pair's_order": {"agree": 3, "disagree": 0}, "mean_difference": -1.87, "mean_absolute_difference_as_percent_of_the_mean_size": 3.7, "mean_absolute_difference_in_changes_between_members_as_percent_of_their_mean_size": 3.6}, "ωB97M-V in C-PCM against ωB97M-V": {"on_each_member's_sign": {"agree": 2, "disagree": 0, "too_close_to_tell": 1}, "on_each_pair's_order": {"agree": 3, "disagree": 0}, "mean_difference": 7.7, "mean_absolute_difference_as_percent_of_the_mean_size": 7.5, "mean_absolute_difference_in_changes_between_members_as_percent_of_their_mean_size": 5.2}}}]}